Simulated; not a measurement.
{"formula": "Ni8Ge2B3", "space_group": "Pmmn", "property": "electron–phonon coupling and superconductivity", "method": {"name": "Harmonic phonons and their coupling to the electrons by linear response in PBEsol, without spin–orbit coupling, and then the isotropic Eliashberg equations, with an assumed μ* of 0.13, the conventional value (arXiv:cond-mat/9604124), which we take at the phonons' root mean square energy", "program": "dft", "known_error": "In our tests on 33 superconductors, which were without spin–orbit coupling, it missed the measured transition temperatures by a factor of about two on average, and 19 values of λ that are inferred from experiment by a factor of 1.4."}, "notes": ["The mesh of phonons stands for a supercell 12 Å wide. The electrons' smearing of 0.4 eV, with which the phonons were calculated, can hide a weak charge-density wave. For the sums over the Fermi surface, the phonons and their coupling were interpolated onto a much denser mesh.", "A transition temperature of zero means that none was found down to 0.1 K.", "It's in PBEsol since the DFT code's linear response in r²SCAN, as we've set it up, could have outlasted the time that we give a run."], "caution": "Some of these results are doubtful; see the notes after them.", "values": {"electron_phonon_coupling_lambda": 0.16, "lambda_by_the_element_that_moves": {"Ni": 0.11, "Ge": 0.03, "B": 0.02}, "three_lowest_branches_share_of_lambda_percent": 13, "most_strongly_coupled_share_of_the_zone_that_gives_half_of_lambda_percent": 32, "superconducting_temperature_K": 0.0, "superconducting_temperature_at_other_mu_star_K": {"0.10": 0, "0.16": 0}, "superconducting_temperature_anisotropic_K": 0.0, "sommerfeld_coefficient_with_phonon_enhancement_mJ_per_K2_per_mol_of_formula_units": 8.5, "states_of_both_spins_at_fermi_level_per_eV_per_atom": 0.24, "plasma_energy_eV": 2.8, "root_mean_square_fermi_speed_1e6_m_per_s": 0.35, "coupling_weighted_logarithmic_mean_phonon_energy_meV": 21, "coupling_weighted_root_mean_square_phonon_energy_meV": 32, "lambda_times_mean_square_phonon_energy_meV2": 160, "phonon_energy_below_which_half_of_lambda_lies_meV": 20, "highest_phonon_energy_meV": 95}, "structure": {"origin_choice": 2, "cell": {"a": 2.929, "b": 14.52, "c": 6.017}, "sites": [["Ni", "2a", 0.25, 0.25, 0.0754], ["Ni", "2b", 0.25, 0.75, 0.2979], ["Ni", "4e", 0.25, 0.0235, 0.2006], ["Ni", "4e", 0.25, 0.1049, 0.6334], ["Ni", "4e", 0.25, 0.6634, 0.6594], ["Ge", "4e", 0.25, 0.6256, 0.0378], ["B", "2a", 0.25, 0.25, 0.4568], ["B", "4e", 0.25, 0.5327, 0.5402]], "relaxed_in": "r²SCAN", "starting_structure": "a measured one from the Crystallography Open Database"}, "ground_state": {"method": "r²SCAN", "program": "dft", "energy_above_hull_meV_per_atom": 0, "magnetic_order": "none"}, "notes_on_the_results": {"notes": ["The values aren't for the structure given, but for the one to which it relaxes again in PBEsol, where its volume is 0.8% smaller.", "With an eighth of the points on the mesh for the Fermi surface, λ comes out 2% lower. The full mesh's density of states is within 3% of the converged one. The phonons' own mesh wasn't refined. At q = (0, 0.5, 0), q = (0, 0.5, 0.5), q = (0.5, 0.5, 0) and q = (0.5, 0.5, 0.5) in the reciprocal axes of the cell that is given, where a distortion would double the primitive cell, the phonons are merely interpolated, so an instability there could be missed."]}, "run_times": {"this_property": ["PBEsol single point (26 atoms, 36 k-points): 17 s on 4 vCPUs (Intel Xeon).", "PBEsol single point (26 atoms, 378 k-points): 10 s on 16 vCPUs (AMD EPYC).", "PBEsol relaxation (26 atoms, 160 k-points, 7 steps): 25 s on 16 vCPUs (Intel Xeon).", "PBEsol DFPT electron–phonon coupling with its ground state, Boltzmann resistivity and Eliashberg equations (26 atoms, 216 k-points, 8-point q-mesh, 4,096-point fine k- and q-mesh): 2.2 h on 60 vCPUs (Intel Xeon).", "Together these used 130 vCPU-hours."]}}